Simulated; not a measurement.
{"formula": "Sr2YInS5", "space_group": "Cmc2_1", "property": "refractive index and optical absorption", "method": {"name": "r²SCAN by independent particles, moved to HSE06's gap, without excitons, local fields, phonons or spin–orbit coupling", "program": "dft", "known_error": "In our tests on 54 crystals with direct gaps over 1.2 eV, it missed the refractive index measured below the gap by 3% on average, while Abbe numbers were about a quarter too high, and absorption near the edge was often only half the measured."}, "notes": ["The onsets share the error of HSE06's gap. In our tests on 150 semiconductors to which it gave 1 to 4 eV, HSE06 missed the measured gap by 0.3 eV on average, and was up to about 1 eV too narrow in ionic ones.", "The remaining notes are on the crystal's structure and ground state.", "The gap in r²SCAN is typically 20 to 30% too narrow, by our tests."], "values": {"refractive_index_at_long_wavelengths": 2.33, "electronic_permittivity": 5.43, "refractive_index_at_589_nm": 2.45, "refractive_index_at_589_nm_by_polarisation": {"along a": 2.45, "along b": 2.44, "along c": 2.47}, "birefringence_at_long_wavelengths": 0.017, "birefringence_at_589_nm": 0.025, "abbe_number": 14, "onset_of_direct_absorption_at_1_per_μm_eV": 2.98, "onset_above_band_gap_eV": 0.14, "onset_of_direct_absorption_at_10_per_μm_eV": 3.87, "direct_absorption_at_589_nm_per_μm": 0, "efficiency_of_an_ideal_solar_cell_0.5_μm_thick_by_direct_absorption_percent": 4.8}, "structure": {"cell": {"a": 4.039, "b": 17.176, "c": 12.698}, "sites": [["Sr", "4a", 0, 0.1121, 0], ["Sr", "4a", 0, 0.1388, 0.3823], ["Y", "4a", 0, 0.2134, 0.6734], ["In", "4a", 0, 0.4722, 0.2364], ["S", "4a", 0, 0.052, 0.6291], ["S", "4a", 0, 0.2846, 0.0284], ["S", "4a", 0, 0.3162, 0.3161], ["S", "4a", 0, 0.3691, 0.6879], ["S", "4a", 0, 0.4918, 0.9191]], "relaxed_in": "r²SCAN", "starting_structure": "a calculated one from the Alexandria database"}, "ground_state": {"method": "r²SCAN", "program": "dft", "energy_above_hull_meV_per_atom": 14, "magnetic_order": "none"}, "notes_on_the_results": {"notes": ["Every transition is moved up by 0.53 eV, which makes the least direct gap 2.83 eV, as in HSE06. That is also its band gap.", "The transition across r²SCAN's least direct gap, at Γ, is weak: its Kane energy 2|p|²/m is 0.58 eV, as a mean over polarisations (0.00 along a, 0.00 along b and 1.7 along c). The first transition at that point whose mean Kane energy is 1 eV or more lies 0.10 eV higher.", "Some polarisation reaches 1 per μm at 2.92 eV, and at 3.07 eV all of them do, a spread of 0.15 eV. By axis, it is first reached at 3.07 eV along a, 2.95 eV along b and 2.92 eV along c.", "Up to 10 eV, the mean ε₂, smoothed by 0.1 eV, has a peak of 8.8 at 6.7 eV.", "Sunlight (AM1.5G) offers 2.8 mA/cm² above the band gap of 2.83 eV, of which a film 500 nm thick on a mirror, with no reflection at its front, absorbs 2.1. With only the radiative loss of a perfect absorber with that gap, a film's efficiency would be 4.8%."]}, "run_times": {"this_property": ["HSE06 single point with band energies (18 atoms, 24 k-points, bands at 2 k-points): 45 s on 16 vCPUs (AMD EPYC).", "r²SCAN single point with independent-particle optics, 2 runs (18 atoms, 81 k-points): 63 s (1 k-point for the optics, 62 empty bands) and 23 min (111 empty bands, k·p interpolation between the k-points) on 4 vCPUs (AMD EPYC).", "Together these used 1.8 vCPU-hours."]}}